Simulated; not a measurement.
{"formula": "Nb2RuPd", "space_group": "P4/mmm", "property": "orbital make-up of the electronic states", "method": {"name": "r²SCAN, with Löwdin's projections of the states", "program": "our DFT code", "known_error": "In our tests on 61 crystals, our DFT code and VASP agreed within 0.05 eV on a centre and 1 point on a share nine times in ten, but another choice of orbitals often changes a share by 10 to 60% of itself, and typically moves a centre by 0.1 eV, or by 0.3 for an early metal's d and 0.7 for a metal's p."}, "notes": ["Our DFT code projects the states on free atoms' orbitals, made orthogonal by Löwdin's method, and our own script averages over energy, so counts and shares are approximate.", "A shell's centre is the mean energy of the middle 80% of its filled states, over all its element's atoms, and its marks are the means around their 10% and 90% points. Its count includes its share of the bonds, so a formally empty shell has one too.", "Energies are from the Fermi level, and states are counted down to −12 eV, or −17 for Nb 4d. A shell may have gaps between its marks, so its centre is a mean and needn't be a level. Weight in a distant band can pull a mark far out, and the centre too.", "Densities of states are of both spins, and are converged to about 5%, except beside narrow peaks and in dips. Those at the Fermi level are averaged over about 0.1 eV, so beside a steep edge they take in its tail.", "The rest of the states lies in shells that aren't named, such as most elements' outer s, or in no orbital, as between the atoms. Most metals' empty p shells aren't projected on, so their neighbours' counts and shares take in part of that weight."], "structure": {"cell": {"a": 4.057, "c": 3.855}, "sites": [["Nb", "2e", 0, 0.5, 0.5], ["Ru", "1a", 0, 0, 0], ["Pd", "1c", 0.5, 0.5, 0]], "relaxed_in": "r²SCAN", "starting_structure": "a calculated one from the Alexandria database"}, "values": {"filled_shells": {"Nb 4d": {"electrons_per_atom": 4.1, "centre_eV": -2.34, "lower_mark_eV": -4.8, "upper_mark_eV": -0.4}, "Ru 4d": {"electrons_per_atom": 7.3, "centre_eV": -2.44, "lower_mark_eV": -4.6, "upper_mark_eV": -0.8}, "Pd 4d": {"electrons_per_atom": 9.1, "centre_eV": -3.92, "lower_mark_eV": -5.0, "upper_mark_eV": -1.7}}, "states_at_the_fermi_level_per_eV_per_atom": 0.82, "mean_states_per_eV_per_atom_in_ranges_from_the_fermi_level": {"−1.5 to 0 eV": 1.04, "−0.3 to 0 eV": 0.89, "0 to 0.3 eV": 0.79, "0 to 1.5 eV": 0.67}, "shares_at_the_fermi_level_percent": {"Nb 4d": 61, "Ru 4d": 19, "Pd 4d": 8, "the rest": 12}, "states_at_the_fermi_level_per_eV_per_atom_of_its_element": {"Nb 4d": 1.01, "Ru 4d": 0.63, "Pd 4d": 0.27}}, "ground_state": {"method": "r²SCAN", "program": "our DFT code", "energy_above_hull_meV_per_atom": 111, "magnetic_order": "none"}, "notes_on_the_results": {"notes": ["Within 1.5 eV of the Fermi level the density of states, per eV and atom and averaged over about 0.1 eV, is highest (1.16) at −0.60 eV. Within 1.5 eV of the Fermi level it is lowest (0.49) at +1.15 eV."]}, "run_times": {"this_property": ["Our DFT code, r²SCAN single point with density of states (4 atoms, 9×9×9 k-mesh, 4,352-point k-mesh for the density of states): 33 s on 4 vCPUs (Intel Xeon)."]}}